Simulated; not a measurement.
{"formula": "LiBe2PH2", "space_group": "P2_1/m", "property": "Bader charges", "method": {"name": "r²SCAN, with Bader's analysis of the density", "program": "our DFT code", "known_error": "In our tests on over 100 crystals, our DFT code's and VASP's mean charges of an element differed by 0.01 e in the median, and by about 0.3 e at most, in perchlorates, where our DFT code's match a calculation with all the electrons."}, "notes": ["A Bader charge is not an oxidation state: in a salt it's usually smaller, and in an alloy it also counts how the atoms share the space.", "Our own script averages the atoms' charges, and gives any maximum of the density on a bond between two like atoms of a non-metal or metalloid to those atoms.", "The remaining notes are on the crystal's structure and ground state.", "The gap in r²SCAN is typically 20 to 30% too narrow, by our tests."], "values": {"mean_charges_e": {"Li": 0.89, "Be": 1.63, "P": -2.39, "H": -0.89}, "mean_basin_volumes_Å3": {"Li": 3.9, "Be": 2.0, "P": 37.6, "H": 12.4}}, "structure": {"cell": {"a": 5.862, "b": 4.269, "c": 6.315, "beta": 116.87}, "sites": [["Li", "2e", 0.009, 0.25, 0.3212], ["Be", "4f", 0.3628, 0.0003, 0.0968], ["P", "2e", 0.2776, 0.25, 0.7698], ["H", "2e", 0.3438, 0.25, 0.2537], ["H", "2e", 0.8271, 0.25, 0.9403]], "relaxed_in": "r²SCAN", "starting_structure": "a calculated one from the Alexandria database"}, "ground_state": {"method": "r²SCAN", "program": "our DFT code", "energy_above_hull_meV_per_atom": 0, "magnetic_order": "none"}, "run_times": {"this_property": ["Our DFT code, r²SCAN single point with Bader charges (12 atoms, 288 k-points): 27 s on 4 vCPUs (Intel Xeon)."]}}